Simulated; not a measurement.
{"material": "amorphous In₅₄Sn₃₀Zn₁₆ oxide", "nominal_atomic_percent": {"In": 21.01, "O": 61.09, "Sn": 11.67, "Zn": 6.23}, "how_its_cells_were_made": "The learned potential PET-MAD-S 1.6 cooled 6 melts of about 102 atoms (starting temperature 3500 to 3800 K) at 76 to 84 K/ps, with its pressure corrected to DFT's, to 45% of their starting temperature, and then to 300 K in a few ps. VASP, in r²SCAN+rVV10 without spin, then relaxed each glass's atoms and volume at 0 K. Springs kept the hot anions from pairing. So fast a quench leaves more disorder than a real glass has, and the composition may really crystallise or unmix.", "cell": "Number 1 of 6. One cell's values scatter about the glass's.", "atoms_in_the_cell": {"In": 22, "O": 63, "Sn": 12, "Zn": 6}, "structure": {"method": "A learned potential's quench, last relaxed in r²SCAN+rVV10 by our DFT code.", "cubic_cell_side_angstrom": 11.01, "positions_angstrom": {"In": [[2.08, 5.37, 6.05], [8.48, 7.14, 1.87], [10.3, 4.5, 0.64], [10.01, 10.58, 7.37], [1.49, 10.55, 10.33], [1.46, 7.54, 0.75], [4.28, 5.08, 10.92], [4.48, 8.86, 9.02], [1.34, 5.02, 9.07], [6.87, 2.68, 10.03], [9.89, 7.68, 9.95], [7.98, 8.04, 7.08], [6.66, 0.01, 6.82], [2.18, 9.42, 3.08], [3.44, 3.45, 3.23], [4.86, 6.01, 7.17], [9.83, 10.05, 1.92], [9.89, 5.42, 6.94], [0.95, 7.91, 7.71], [6.49, 4.43, 2.43], [10.57, 7.09, 4.12], [4.42, 1.38, 0.83]], "O": [[3.18, 10.16, 4.77], [3.87, 8.89, 6.97], [6.12, 6.2, 0.77], [1.44, 7.46, 3.05], [8.29, 9.89, 6.1], [6.32, 4.71, 6.29], [2.4, 1.61, 6.89], [0.51, 10.64, 3.06], [6.18, 7.45, 6.03], [10.23, 5.57, 2.6], [10.81, 0.51, 0.57], [0.51, 6.72, 5.9], [5.91, 10.06, 4.77], [6.4, 9.64, 8.36], [5.92, 0.85, 10.42], [0.93, 8.55, 9.79], [6.27, 2.83, 1.13], [8.04, 10.75, 0.92], [5.29, 9.26, 10.95], [8.94, 6.76, 5.61], [1.98, 4.66, 4.07], [3.1, 10.44, 8.95], [7.99, 6.2, 8.15], [4.63, 0.5, 6.45], [10.83, 2.31, 3.68], [10.73, 6.27, 8.64], [2.37, 1.14, 0.4], [4.66, 5.12, 3.1], [2.5, 6.49, 7.94], [8.51, 2.99, 8.71], [0.65, 4.14, 7.16], [3.66, 4.31, 6.9], [3.68, 6.69, 5.33], [6.9, 8.51, 2.32], [8.74, 2.5, 0.43], [3.74, 3.39, 1.13], [0.92, 5.71, 0.05], [4.63, 2.49, 4.77], [5.58, 0.64, 2.46], [3.03, 4.0, 9.64], [0.99, 9.77, 6.75], [0.25, 0.75, 8.79], [8.77, 5.88, 0.07], [2.91, 1.35, 3.05], [8.57, 0.21, 9.18], [0.92, 3.28, 1.61], [10.21, 1.27, 6.24], [9.78, 8.64, 8.05], [0.07, 3.29, 10.04], [9.03, 3.82, 5.82], [7.42, 1.65, 5.81], [5.22, 6.9, 9.04], [4.16, 8.3, 3.15], [7.87, 2.89, 3.28], [7.82, 8.21, 10.29], [10.23, 8.2, 0.94], [5.9, 2.32, 7.93], [8.61, 0.35, 3.39], [7.55, 5.9, 3.25], [9.31, 8.57, 3.41], [2.28, 9.45, 1.02], [3.55, 6.85, 0.83], [6.02, 4.53, 9.75]], "Sn": [[7.48, 3.28, 7.01], [5.22, 7.93, 1.45], [4.24, 2.49, 6.79], [9.13, 1.96, 4.68], [9.87, 1.64, 9.98], [0.99, 1.35, 2.18], [7.05, 6.27, 9.91], [4.58, 0.56, 4.2], [2.76, 10.62, 6.94], [7.1, 10.15, 10.24], [4.65, 8.45, 5.16], [7.54, 1.42, 1.94]], "Zn": [[3.15, 6.38, 3.36], [0.25, 4.15, 3.35], [2.0, 3.04, 10.96], [0.57, 2.23, 7.19], [7.72, 9.58, 4.03], [7.27, 5.9, 5.08]]}}, "density": {"method": "The volume that VASP's r²SCAN+rVV10 gave after the learned potential's quench.", "known_error": "It was 4% from the measured density (root mean square) in 45 oxide glasses and dense films.", "g_per_cm3": 6.66}, "thermal_conductivity": {"method": "Calculated by the harmonic theory of Allen and Feldman, in r²SCAN+rVV10 without spin, by our plane-wave PAW DFT code. That relaxed the cell's atoms again at its volume, to 0.003 eV/Å, and found its force constants by perturbation theory, at 500 eV and Γ. They were interpolated to 4×4×4 wavevectors, with the long-ranged forces of the Born charges. A mode's diffusivity sums its couplings to the others by the heat flux, and we gave that sum's delta function a Gaussian's standard deviation of 0.96 meV, which is four spacings of the lower half of the modes. The modes have Bose–Einstein statistics, and the structure is frozen at every temperature. Anharmonicity, the long free paths of sound waves, any electrons' heat and a film's interfaces are left out.", "known_error": "It usually reads low, and it failed its check on films. For about 55 bulk oxide glasses at room temperature, it gave a median 0.8 of the measured value, and 0.65 to 1.1 for eight in ten. About a quarter of those were measured as diffusivities, which we multiplied by our own heat capacities. For 19 oxide and nitride films the median was 0.8 too, but that range was 0.5 to 1.6, and it predicted the changes between one laboratory's films no better than assuming none. In–Zn and In–Ga–Zn oxides read 0.45 to 0.75, and no oxide of Hf or Zr could be checked. Other temperatures are nearly unchecked, and the cold values can be much lower still, as Si₃N₄'s was at 100 K.", "at_300_k_w_per_m_k": 0.788, "along_x_y_and_z_at_300_k_w_per_m_k": [0.79, 0.807, 0.768], "by_temperature_w_per_m_k": {"100 K": 0.435, "150 K": 0.574, "200 K": 0.673, "250 K": 0.741, "300 K": 0.788, "400 K": 0.846, "500 K": 0.877, "600 K": 0.896}}, "dielectric_response": {"method": "Perturbation theory in r²SCAN+rVV10 by our DFT code, on a shifted 2×2×2 mesh, with the ions' part from the harmonic modes at Γ. One soft mode can dominate that part in a cell.", "known_error": "These weren't themselves checked against measurements. In 356 oxide cells both constants were a median 2% above those of a method in VASP, whose static constant erred by about 25% against measured oxides. That one was 1.6 to 1.8 times too high for five of nine films with much La or Zr, and only 0.4 to 0.6 of the four highest measured constants, those of Nb₂O₅, SrTa₂O₆, LaLuO₃ and a bismuth borate.", "electronic_dielectric_constant": 4.4, "static_dielectric_constant": 15.0, "mean_born_charges_e": {"In": 3.27, "O": -2.12, "Sn": 4.02, "Zn": 2.2}}, "run_times": ["r²SCAN+rVV10 relaxation, perturbation theory with a field and Allen–Feldman sums in our DFT code (103 atoms): 1,200 s on 16 vCPUs (Intel Xeon)."]}